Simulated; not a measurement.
{"material": "amorphous Zn₇₈In₁₄Sn₈ oxide", "family": "amorphous oxide semiconductors", "design": {"base": "Zn", "second": "In", "second_percent": 14, "third": "Sn", "third_percent": 8, "fourth": null, "fourth_percent": 0}, "nominal_atomic_percent": {"In": 6.51, "O": 53.49, "Sn": 3.72, "Zn": 36.28}, "method": "One cell of this glass, which learned potentials quenched from the melt and DFT then relaxed. One cell's values scatter about the glass's. Springs kept the hot anions from pairing. So fast a quench leaves more disorder than a real glass has, and the composition may really crystallise or unmix. VASP then calculated the cells in r²SCAN+rVV10 at one k-point, without spin. A cell counts as relaxed if no force is over 0.15 eV/Å. A learned potential proposes how the ions follow a strain or a field, and directions in which it slides are pinned. That can leave one cell's modulus a fifth too high. The moduli are Voigt's averages, an upper bound. Neighbours are counted within 1.32 times the cation's usual distance to its three nearest anions, and their means are over the cations. The mean bond length averages each kind of bond's median. The formation energy is from the elements' crystals and molecules, whose runs had their own cutoff and k-meshes, with no correction. The electrons' responses are plain r²SCAN's. ε∞ is from our DFT code, by perturbation theory on a 3×3×3 mesh, with the cells as VASP had relaxed them. The ions' part of κ is VASP's, with Born charges from a finite field at one k-point. The spectrum is VASP's, of independent electrons on a 3×3×3 mesh, with the empty bands raised by HSE06's shift. Tauc's line is fitted where α is 30,000 to 200,000 per cm, and no gap is given where it ends well below the cells' lowest transitions. The index is at 633 nm, from our DFT code's ε∞, with that spectrum's dispersion.", "check_against_measurements": {"summary": "Against measurements on dense films and bulk glasses of oxides and oxynitrides, this method's mean error, and its root-mean-square error in a change, were: density 1% low and 5% (45 cases); Young's modulus 18% low and 21% (29 cases); index 1% high and 3% (34 cases); dielectric constant κ 3% low and 37% (76 cases); Tauc gap 13% low and 23% (31 cases, and 1 with no value). Over amorphous materials of all sorts, they were 1% high and 2% for 50 bond lengths, and 1% high and 13% for 53 coordination numbers. No formation energy or thermal conductivity was compared. Those cases had ε∞ from VASP's finite field at one k-point, so the index and κ with our DFT code's ε∞ haven't been compared with measurements.", "properties": {"density": {"bar": "met", "least_change_taken_as_resolved": "12%"}, "Young's modulus": {"bar": "missed, with an error in a change of 21% (23% among films), against a bar of 11% and 64% for predicting no change", "least_change_taken_as_resolved": "26%"}, "refractive index": {"bar": "missed, with an error in a change of 4.1% among films, against a bar of 3.5% and 19% for predicting no change", "least_change_taken_as_resolved": "7%"}, "dielectric constant κ": {"bar": "missed, with an error in a change of 37% (45% among films), against a bar of 15% and 90% for predicting no change", "least_change_taken_as_resolved": "57%"}, "mean bond length": {"bar": "missed, with an error in a change of 2.7% among films, against a bar of 2% and 22% for predicting no change", "least_change_taken_as_resolved": "4%"}, "mean coordination number": {"bar": "missed, with an error in a change of 13% (15% among films), against a bar of 10% and 69% for predicting no change", "least_change_taken_as_resolved": "17%"}}}, "atoms_in_the_cell": {"In": 6, "O": 53, "Sn": 4, "Zn": 36}, "density_g_per_cm3": 5.779, "mean_coordination": 4.435, "mean_bond_length_angstrom": 2.015, "formation_energy_ev_per_atom": -1.59, "static_dielectric_constant": 17.363, "refractive_index": 2.157, "electronic_dielectric_constant": 4.311, "hse06_gap_between_levels_at_gamma_ev": 2.324, "failures": ["It gave no elastic constants. They came out unstable, which this method's noise can cause."], "structure_from_the_learned_potential": {"cubic_cell_side_angstrom": 10.842, "positions_angstrom": {"In": [[6.744, 4.208, 6.468], [7.607, 4.433, 3.092], [4.421, 10.387, 4.939], [1.587, 6.354, 6.29], [2.769, 1.231, 8.686], [2.065, 6.477, 1.379]], "O": [[3.829, 6.178, 2.633], [3.874, 0.616, 1.693], [10.546, 9.162, 4.443], [8.034, 0.13, 6.402], [8.733, 0.649, 3.28], [9.27, 1.723, 9.656], [4.801, 1.725, 9.172], [1.746, 4.912, 7.731], [2.891, 5.024, 5.135], [7.343, 2.519, 7.716], [8.197, 7.801, 4.211], [8.086, 7.52, 10.323], [2.509, 2.237, 6.955], [0.333, 2.907, 4.315], [1.376, 4.382, 1.753], [0.43, 0.636, 1.866], [5.984, 0.733, 4.106], [8.164, 3.352, 4.871], [8.511, 4.964, 7.466], [5.458, 6.557, 10.505], [10.813, 10.194, 6.938], [0.208, 6.58, 0.275], [4.831, 9.609, 10.388], [2.989, 2.478, 3.604], [7.312, 3.92, 10.227], [2.788, 8.435, 0.907], [5.555, 8.643, 5.96], [4.953, 4.681, 8.026], [10.463, 6.124, 5.517], [1.709, 2.133, 10.238], [6.316, 5.621, 4.982], [6.591, 1.208, 0.866], [4.174, 9.0, 3.442], [9.044, 3.247, 1.759], [4.575, 10.81, 6.993], [8.271, 8.118, 7.004], [2.343, 0.089, 4.579], [5.111, 2.969, 5.961], [10.191, 4.465, 9.868], [1.22, 7.01, 3.253], [2.49, 8.137, 5.717], [9.491, 8.418, 2.048], [9.972, 9.652, 9.839], [4.444, 3.749, 0.449], [1.829, 10.344, 9.409], [2.582, 5.501, 10.331], [6.401, 9.226, 1.682], [5.619, 3.688, 2.93], [7.145, 10.199, 8.922], [6.998, 5.979, 1.826], [9.59, 5.412, 3.088], [3.229, 7.616, 8.473], [0.239, 7.221, 8.124]], "Sn": [[8.743, 3.521, 8.839], [4.342, 9.533, 1.542], [10.126, 7.279, 3.718], [0.846, 5.701, 9.342]], "Zn": [[6.923, 7.379, 5.521], [7.832, 1.386, 4.935], [7.024, 0.112, 2.48], [8.701, 0.505, 8.256], [5.061, 5.458, 1.303], [2.214, 0.896, 2.68], [0.477, 9.229, 8.479], [5.899, 0.38, 10.056], [1.927, 4.112, 3.591], [7.498, 7.786, 2.407], [2.488, 3.579, 0.318], [7.339, 5.792, 10.697], [4.834, 2.371, 4.169], [9.441, 6.606, 7.165], [8.129, 2.236, 0.439], [10.135, 2.046, 2.862], [1.227, 9.721, 5.565], [9.246, 9.514, 5.888], [4.037, 8.322, 6.994], [9.907, 8.14, 0.214], [5.408, 3.571, 9.586], [4.628, 5.199, 4.126], [5.01, 2.258, 1.527], [3.037, 8.896, 9.862], [6.317, 8.345, 10.553], [5.5, 1.671, 7.331], [2.964, 7.601, 3.849], [8.48, 8.707, 8.847], [10.327, 4.727, 1.279], [3.439, 3.949, 6.858], [1.793, 1.891, 5.259], [10.097, 10.139, 2.777], [9.95, 4.306, 4.84], [4.159, 6.06, 9.158], [6.45, 9.944, 7.113], [0.538, 0.63, 10.681]]}}, "structure_relaxed_by_dft": {"cubic_cell_side_angstrom": 10.785, "positions_angstrom": {"In": [[6.706, 4.154, 6.454], [7.595, 4.431, 3.118], [4.428, 10.282, 4.856], [1.649, 6.435, 6.4], [2.719, 1.186, 8.648], [2.086, 6.396, 1.396]], "O": [[3.83, 6.095, 2.622], [3.869, 0.557, 1.662], [10.543, 9.13, 4.414], [7.872, 0.129, 6.23], [8.693, 0.647, 3.21], [9.243, 1.706, 9.58], [4.754, 1.691, 9.088], [1.614, 4.846, 7.69], [2.899, 5.071, 5.17], [7.33, 2.479, 7.717], [8.182, 7.811, 4.295], [8.112, 7.517, 10.201], [2.501, 2.24, 6.933], [0.354, 2.92, 4.348], [1.361, 4.333, 1.75], [0.417, 0.665, 1.856], [5.923, 0.716, 3.995], [8.15, 3.338, 4.891], [8.458, 4.965, 7.436], [5.458, 6.469, 10.453], [10.632, 10.244, 6.896], [0.219, 6.542, 0.326], [4.812, 9.469, 10.288], [2.98, 2.529, 3.525], [7.281, 3.913, 10.176], [2.743, 8.349, 0.881], [5.473, 8.528, 5.929], [4.967, 4.618, 7.945], [10.458, 6.147, 5.56], [1.623, 1.994, 10.211], [6.328, 5.541, 4.929], [6.563, 1.189, 0.812], [4.189, 8.865, 3.396], [8.982, 3.248, 1.774], [4.464, 10.636, 6.957], [8.195, 8.173, 7.066], [2.379, 0.117, 4.528], [5.114, 2.895, 5.89], [10.147, 4.444, 9.879], [1.241, 6.893, 3.274], [2.448, 8.214, 5.715], [9.436, 8.349, 2.094], [10.063, 9.71, 9.976], [4.386, 3.681, 0.419], [1.984, 10.132, 9.1], [2.574, 5.43, 10.279], [6.387, 9.137, 1.649], [5.64, 3.659, 2.862], [7.124, 10.241, 8.824], [7.007, 5.967, 1.825], [9.551, 5.387, 3.134], [3.162, 7.419, 8.314], [0.198, 7.245, 8.157]], "Sn": [[8.73, 3.543, 8.815], [4.322, 9.416, 1.513], [10.104, 7.237, 3.756], [0.83, 5.693, 9.324]], "Zn": [[6.842, 7.298, 5.519], [7.75, 1.405, 4.8], [7.015, 0.079, 2.398], [8.464, 0.752, 8.006], [5.086, 5.348, 1.321], [2.205, 0.923, 2.606], [0.437, 9.253, 8.401], [5.834, 0.341, 9.988], [1.895, 4.175, 3.613], [7.48, 7.749, 2.468], [2.423, 3.471, 0.319], [7.369, 5.787, 10.649], [4.808, 2.358, 4.087], [9.352, 6.646, 7.151], [8.102, 2.227, 0.448], [10.126, 2.075, 2.863], [1.193, 9.791, 5.569], [9.136, 9.477, 5.776], [3.9, 8.611, 7.074], [9.888, 8.096, 0.272], [5.393, 3.513, 9.53], [4.61, 5.142, 4.129], [4.983, 2.205, 1.484], [3.013, 8.683, 9.774], [6.321, 8.249, 10.486], [5.372, 1.58, 7.242], [2.946, 7.528, 3.901], [8.553, 8.895, 8.88], [10.259, 4.716, 1.289], [3.396, 3.95, 6.853], [1.858, 1.917, 5.202], [10.084, 10.092, 2.747], [9.932, 4.312, 4.932], [4.167, 5.977, 9.113], [6.475, 9.732, 7.054], [0.247, 0.645, 10.557]]}}, "run_times": ["r²SCAN response to a field in our DFT code, 4 runs (99 to 103 atoms): 27 to 34 s each on one H100."]}